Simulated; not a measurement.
{"material": "Ca(111) on Ta-ended Ta₂N(0001) (ε-Fe₂N structure)", "family": "metal films on conducting carbides and nitrides", "design": {"metal": "Ca(111)", "substrate": "Ta2N(0001):Ta"}, "interface": "Ca(111) on Ta-ended Ta₂N(0001) (ε-Fe₂N structure)", "metal_structure": "fcc", "model": "A clean film on a clean face, at 0 K. It is strained to a common cell with at least six of its atoms to a layer, and never to a smaller one or a multiple of that, even where the two lattices match, so it usually meets the face at many different sites. The work of adhesion is the work to part them, or twice the metal's surface energy if that is less. The contact angle follows from it by the Young–Dupré equation.", "method": "r²SCAN+rVV10 with PAW at 450 eV, in the DFT code. The learned potential PET-MAD searched for the face's reconstruction and the film's placing, and DFT relaxed the lowest that it found, with the ceramic's lower half held and the film's outer layers rigid. There is no dipole correction. Each material's crystal and surface energy, and an insulator's band edges, were calculated once beforehand, and aren't among this design's timed runs.", "check_against_measurements": {"summary": "The work of adhesion was compared with published wetting, mostly read at second hand (Samsonov 1980, Xiao 1996, Nicholas 1998, Frage 2002, and others). Nearly all is of liquid drops, whose works were divided by 0.78, the median ratio of the liquids' measured tensions to the calculated surface energies. Only six pairs on these crystals were scored, too few for a verdict. Changes between Ag, Cu, Co and Ni on TiN were 0.89 J/m² off, against 1.68 for predicting none. The one change of substrate was 2.7 J/m² off, against a single doubtful angle for Co on ZrN, so the least change is supported only for a change of metal. On TiN and TiC, Ag, Cu, Co and Sn came out 0.5 to 1.2 J/m² too high. Pairs that reacted in the laboratory or were disputed were left out, though some are allowed here, such as Co on TiC. The angle was not scored, and the height is unchecked. Those six are all on the rock salt structure. Two that were found later, Cu on Mo₂C and Ag on Ti₂SnC, were missed by 0.1 and 0.2 J/m². The second was calculated to wet fully, so its value is just twice silver's surface energy. The other structures are unchecked, as are films of Sb, Bi and compounds.", "properties": {"work of adhesion": {"bar": "missed, with an error in a change of 1.30 J/m² where at most 0.45 was allowed, on 4 independent changes where 8 were needed", "least_change_taken_as_resolved": "1.5 J/m²"}}}, "warnings": ["This face's ending names its highest atoms, or an ionic crystal's highest cation, which needn't make up its whole outer plane."], "work_of_adhesion_J_per_m2": 1.12, "work_to_part_J_per_m2": 2.42, "work_to_part_before_sides_relax_J_per_m2": 2.51, "work_to_part_by_PET_MAD_J_per_m2": 2.12, "given_back_as_sides_relax_J_per_m2": {"film": 0.03, "ceramic": 0.06}, "contact_angle_degrees": 0, "metal_surface_energy_J_per_m2": 0.56, "ceramic_surface_energy_mean_of_both_faces_J_per_m2": 3.24, "first_layer_above_highest_ceramic_atom_angstrom": 2.71, "first_layer_to_nearest_ceramic_atom": {"Ca–Ta": {"least_angstrom": 3.02, "mean_angstrom": 3.15, "film_atoms": 7, "film_atoms_near_the_least": 7, "near_means_within_angstrom": 0.35}, "Ca–N": {"least_angstrom": 4.04, "mean_angstrom": 4.43, "film_atoms": 7, "film_atoms_near_the_least": 3, "near_means_within_angstrom": 0.35}}, "in_the_top_angstrom_of_a_cell_of_the_bare_face": "3 Ta", "area_angstrom2": 96.5, "film_principal_strains": [0.0172, 0.0172], "angle_as_laid_between_film_shortest_in_plane_bond_and_face_shortest_repeat_degrees": 19.1, "k_mesh": [3, 3, 1], "crystals": ["Ta₂N is indexed in P-31m, with a = 5.279 Å, c = 4.921 Å, as DFT relaxed it. It started from the Materials Project's entry mp-1079438, which PET-MAD relaxed first."], "structure_relaxed_by_PET_MAD": {"cell_angstrom": [[10.558, 0.0, 0.0], [5.279, 9.143, 0.0], [0.0, 0.0, 31.839]], "elements": ["Ta", "Ta", "Ta", "Ta", "Ta", "Ta", "Ta", "Ta", "Ta", "Ta", "Ta", "Ta", "N", "N", "N", "N", "Ta", "Ta", "Ta", "Ta", "Ta", "Ta", "Ta", "Ta", "Ta", "Ta", "Ta", "Ta", "N", "N", "N", "N", "N", "N", "N", "N", "Ta", "Ta", "Ta", "Ta", "Ta", "Ta", "Ta", "Ta", "Ta", "Ta", "Ta", "Ta", "N", "N", "N", "N", "Ta", "Ta", "Ta", "Ta", "Ta", "Ta", "Ta", "Ta", "Ta", "Ta", "Ta", "Ta", "N", "N", "N", "N", "N", "N", "N", "N", "Ca", "Ca", "Ca", "Ca", "Ca", "Ca", "Ca", "Ca", "Ca", "Ca", "Ca", "Ca", "Ca", "Ca", "Ca", "Ca", "Ca", "Ca", "Ca", "Ca", "Ca", "Ca", "Ca", "Ca", "Ca", "Ca", "Ca", "Ca"], "positions_angstrom": [[7.004, 6.273, 13.635], [4.441, 1.567, 13.911], [12.348, 6.029, 13.817], [9.552, 1.557, 13.788], [9.587, 7.681, 13.911], [7.111, 3.107, 13.791], [4.251, 7.523, 13.673], [1.811, 2.924, 13.795], [1.68, 0.01, 13.804], [4.57, 4.47, 13.669], [7.057, -0.038, 13.909], [9.773, 4.74, 13.763], [10.563, 9.145, 12.64], [7.95, 4.621, 12.563], [5.217, 9.15, 12.57], [2.666, 4.531, 12.58], [6.135, 7.656, 11.33], [3.508, 3.04, 11.332], [11.444, 7.623, 11.448], [8.796, 3.081, 11.35], [8.813, 6.094, 11.314], [6.147, 1.528, 11.44], [14.064, 6.069, 11.34], [11.413, 1.511, 11.354], [3.522, -0.006, 11.436], [6.191, 4.577, 11.324], [8.786, 0.02, 11.328], [11.466, 4.562, 11.357], [7.919, 7.643, 10.112], [5.29, 3.036, 10.113], [13.178, 7.616, 10.116], [10.559, 3.052, 10.103], [5.276, 6.1, 10.098], [2.636, 1.502, 10.118], [10.585, 6.11, 10.116], [7.896, 1.543, 10.117], [7.039, 6.095, 8.859], [4.4, 1.523, 8.859], [12.318, 6.095, 8.859], [9.678, 1.523, 8.859], [9.678, 7.62, 8.859], [7.039, 3.049, 8.859], [4.4, 7.62, 8.859], [1.76, 3.049, 8.859], [1.759, 0.0, 8.859], [4.398, 4.572, 8.859], [7.038, 0.0, 8.859], [9.677, 4.572, 8.859], [10.558, 9.143, 7.675], [7.919, 4.571, 7.675], [5.279, 9.143, 7.675], [2.64, 4.571, 7.675], [6.182, 7.578, 6.427], [3.543, 3.007, 6.427], [11.461, 7.578, 6.427], [8.822, 3.007, 6.427], [8.822, 6.136, 6.427], [6.182, 1.564, 6.427], [3.543, 6.136, 6.427], [0.903, 1.564, 6.427], [8.752, 9.143, 6.427], [6.113, 4.572, 6.427], [14.032, 9.143, 6.427], [11.392, 4.572, 6.427], [7.919, 7.62, 5.5], [5.28, 3.048, 5.5], [13.198, 7.62, 5.5], [10.558, 3.048, 5.5], [5.279, 6.095, 5.5], [2.64, 1.524, 5.5], [10.558, 6.095, 5.5], [7.919, 1.524, 5.5], [18.803, 9.691, 16.667], [15.036, 8.491, 16.53], [21.811, 7.172, 16.654], [18.084, 5.734, 16.514], [19.443, 13.632, 16.536], [26.313, 12.325, 16.543], [22.452, 10.975, 16.65], [21.02, 9.301, 19.98], [17.254, 7.979, 19.913], [13.49, 6.703, 19.913], [20.258, 5.384, 19.904], [21.761, 13.218, 19.902], [18.012, 11.925, 19.908], [24.794, 10.591, 19.901], [23.276, 8.867, 23.136], [19.506, 7.56, 23.136], [15.735, 6.254, 23.136], [11.964, 4.948, 23.136], [24.03, 12.785, 23.136], [20.26, 11.479, 23.136], [16.489, 10.173, 23.136], [18.752, 9.737, 26.339], [14.981, 8.431, 26.339], [21.768, 7.125, 26.339], [17.997, 5.819, 26.339], [19.506, 13.656, 26.339], [26.293, 12.35, 26.339], [22.522, 11.044, 26.339]]}, "structure_relaxed_by_DFT": {"cell_angstrom": [[10.558, 0.0, 0.0], [5.279, 9.143, 0.0], [0.0, 0.0, 31.839]], "elements": ["Ta", "Ta", "Ta", "Ta", "Ta", "Ta", "Ta", "Ta", "Ta", "Ta", "Ta", "Ta", "N", "N", "N", "N", "Ta", "Ta", "Ta", "Ta", "Ta", "Ta", "Ta", "Ta", "Ta", "Ta", "Ta", "Ta", "N", "N", "N", "N", "N", "N", "N", "N", "Ta", "Ta", "Ta", "Ta", "Ta", "Ta", "Ta", "Ta", "Ta", "Ta", "Ta", "Ta", "N", "N", "N", "N", "Ta", "Ta", "Ta", "Ta", "Ta", "Ta", "Ta", "Ta", "Ta", "Ta", "Ta", "Ta", "N", "N", "N", "N", "N", "N", "N", "N", "Ca", "Ca", "Ca", "Ca", "Ca", "Ca", "Ca", "Ca", "Ca", "Ca", "Ca", "Ca", "Ca", "Ca", "Ca", "Ca", "Ca", "Ca", "Ca", "Ca", "Ca", "Ca", "Ca", "Ca", "Ca", "Ca", "Ca", "Ca"], "positions_angstrom": [[7.038, 6.308, 13.624], [4.444, 1.595, 13.86], [12.297, 6.076, 13.754], [9.537, 1.57, 13.756], [9.6, 7.645, 13.874], [7.085, 3.046, 13.742], [4.232, 7.508, 13.648], [1.786, 2.913, 13.767], [1.742, 0.038, 13.741], [4.577, 4.474, 13.64], [7.076, -0.06, 13.873], [9.787, 4.695, 13.747], [10.56, 9.148, 12.644], [7.945, 4.619, 12.575], [5.224, 9.147, 12.579], [2.665, 4.53, 12.582], [6.132, 7.642, 11.333], [3.517, 3.035, 11.344], [11.442, 7.619, 11.428], [8.804, 3.072, 11.355], [8.81, 6.102, 11.336], [6.158, 1.531, 11.424], [14.071, 6.066, 11.338], [11.415, 1.519, 11.356], [3.512, -0.005, 11.428], [6.186, 4.583, 11.334], [8.786, 0.008, 11.344], [11.456, 4.557, 11.359], [7.923, 7.639, 10.119], [5.289, 3.035, 10.121], [13.178, 7.616, 10.122], [10.559, 3.049, 10.102], [5.277, 6.096, 10.099], [2.637, 1.503, 10.122], [10.579, 6.105, 10.122], [7.901, 1.536, 10.122], [7.039, 6.095, 8.859], [4.4, 1.523, 8.859], [12.318, 6.095, 8.859], [9.678, 1.523, 8.859], [9.678, 7.62, 8.859], [7.039, 3.049, 8.859], [4.4, 7.62, 8.859], [1.76, 3.049, 8.859], [1.759, 0.0, 8.859], [4.398, 4.572, 8.859], [7.038, 0.0, 8.859], [9.677, 4.572, 8.859], [10.558, 9.143, 7.675], [7.919, 4.571, 7.675], [5.279, 9.143, 7.675], [2.64, 4.571, 7.675], [6.182, 7.578, 6.427], [3.543, 3.007, 6.427], [11.461, 7.578, 6.427], [8.822, 3.007, 6.427], [8.822, 6.136, 6.427], [6.182, 1.564, 6.427], [3.543, 6.136, 6.427], [0.903, 1.564, 6.427], [8.752, 9.143, 6.427], [6.113, 4.572, 6.427], [14.032, 9.143, 6.427], [11.392, 4.572, 6.427], [7.919, 7.62, 5.5], [5.28, 3.048, 5.5], [13.198, 7.62, 5.5], [10.558, 3.048, 5.5], [5.279, 6.095, 5.5], [2.64, 1.524, 5.5], [10.558, 6.095, 5.5], [7.919, 1.524, 5.5], [18.836, 9.653, 16.639], [15.095, 8.48, 16.522], [21.827, 7.086, 16.673], [18.085, 5.648, 16.527], [19.427, 13.618, 16.515], [26.329, 12.285, 16.564], [22.51, 10.947, 16.649], [21.026, 9.282, 19.929], [17.266, 7.966, 19.876], [13.507, 6.688, 19.877], [20.266, 5.36, 19.881], [21.768, 13.204, 19.872], [18.004, 11.927, 19.856], [24.801, 10.589, 19.878], [23.286, 8.858, 23.071], [19.516, 7.552, 23.071], [15.745, 6.246, 23.071], [11.974, 4.94, 23.071], [24.04, 12.777, 23.071], [20.27, 11.47, 23.071], [16.499, 10.164, 23.071], [18.761, 9.729, 26.274], [14.991, 8.423, 26.274], [21.778, 7.116, 26.274], [18.007, 5.81, 26.274], [19.516, 13.648, 26.274], [26.303, 12.341, 26.274], [22.532, 11.035, 26.274]]}, "work_of_adhesion_is_capped": "The calculated work to part is larger than the metal's own work of cohesion, so the work of adhesion is the latter. The work to part is the interface's, and a margin of under about 0.1 J/m² doesn't settle which would break first.", "run_times": ["search of a film's placings with PET-MAD (100 atoms): 40 s on 16 vCPUs (Intel Xeon).", "r²SCAN+rVV10 relaxation of a slab, 5 runs (28 to 100 atoms): 35 to 457 s each on 16 vCPUs (AMD EPYC, Intel Xeon)."]}